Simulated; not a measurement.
{"formula": "Li4CrW3O12", "space_group": "P1", "property": "effective masses", "method": {"name": "r²SCAN+U without spin–orbit coupling or phonons, as the bare bands' conductivity masses, averaged over each edge's carriers at 300 K", "program": "The DFT code and BoltzTraP2 26.3.1"}, "notes": ["A carrier's mass is the harmonic mean over directions.", "The distance to the next band is the least at one k-point, among the states within 0.1 eV of the edge.", "Spin–orbit coupling on its heavy atoms can change the masses markedly.", "The moments are held in their order, which a real crystal may have lost at 300 K. Another order, even of nearly the same energy, can halve or double a heavy mass.", "These masses can depend strongly on the U, and with the same U two codes differed by a quarter in one of our tests. Real carriers in such a crystal may hop as small polarons, which are left out.", "The remaining notes are on the crystal's structure and ground state.", "The gap in r²SCAN+U may be too narrow, but a U on Mo or W can also open a gap in a crystal that is really a metal.", "The magnetic orders were compared without spin–orbit coupling, which is strong on W, and can change which is lowest.", "r²SCAN+U can choose the wrong magnetic order, or give one to a crystal that really has none."], "caution": "Some of these results are doubtful; see the notes after them.", "values": {"electron_mass_mₑ": 1.9, "electron_masses_by_direction_mₑ": {"at 2° from c": 0.7, "at 21° from the normal to the ac plane": 8.2, "at 21° from the normal to the bc plane": 15}, "electron_density_of_states_mass_mₑ": 3.9, "effective_density_of_conduction_states_at_300_K_per_cm3": 2e+20, "distance_to_the_next_conduction_band_of_its_spin_eV": 0.04, "hole_mass_mₑ": 4.6, "hole_masses_by_direction_mₑ": {"along a": 1.9, "along b": 8.5, "normal to the ab plane": 49}, "hole_density_of_states_mass_mₑ": 5.4, "effective_density_of_valence_states_at_300_K_per_cm3": 3.2e+20, "distance_to_the_next_valence_band_of_its_spin_eV": 0.98}, "structure": {"cell": {"a": 5.05, "b": 5.383, "c": 7.423, "alpha": 94.54, "beta": 90.29, "gamma": 90.03}, "sites": [["Li", "1a", 0, 0, 0], ["Li", "1a", 0.004, 0.106, 0.4177], ["Li", "1a", 0.4893, 0.4645, 0.0068], ["Li", "1a", 0.5122, 0.4678, 0.481], ["Cr", "1a", 0.5026, 0.0542, 0.1987], ["W", "1a", -0.0092, 0.5546, 0.7229], ["W", "1a", 0.0128, 0.5638, 0.2233], ["W", "1a", 0.4998, 0.0462, 0.6989], ["O", "1a", 0.1323, 0.5558, 0.4557], ["O", "1a", 0.1781, 0.8592, 0.762], ["O", "1a", 0.1914, 0.2624, 0.1413], ["O", "1a", 0.298, 0.7454, 0.1364], ["O", "1a", 0.3015, 0.3733, 0.7626], ["O", "1a", 0.3882, 0.0716, 0.4578], ["O", "1a", 0.6154, 0.0669, 0.9398], ["O", "1a", 0.6925, 0.7317, 0.6353], ["O", "1a", 0.7047, 0.369, 0.2567], ["O", "1a", 0.8178, 0.2559, 0.6306], ["O", "1a", 0.8198, 0.8625, 0.2517], ["O", "1a", 0.867, 0.5598, 0.9515]], "relaxed_in": "r²SCAN+U (U = 1 eV on Cr and 3 eV on W)", "starting_structure": "a calculated one from the Alexandria database"}, "ground_state": {"method": "r²SCAN+U", "program": "dft", "energy_above_hull_meV_per_atom": 35, "magnetic_order": "antiferromagnetic"}, "notes_on_the_results": {"notes": ["The magnetic cell is twice as large as the crystal's primitive cell. That folds the bands, so the next band can be the same one, brought from another wavevector.", "The remaining notes are on the crystal's structure and ground state.", "Learned potentials relaxed some other structures of this formula and put them higher, and DFT didn't calculate them, so one may still be lower."], "on_the_method": {"known_error": "We have no test on magnets or on bands as narrow as its holes', whose masses depend strongly on the functional and the U, and whose real carriers often hop as small polarons."}}, "run_times": {"this_property": ["r²SCAN+U single point with band energies, 5 runs (40 atoms, 100 k-points, spin-polarised): from 68 s (bands at 68 k-points) to 7.6 min (bands at 296 k-points) on 16 vCPUs, summing to 26 min.", "BoltzTraP2, band interpolation and Boltzmann transport (40 atoms, 12 bands, 596 irreducible k-points): 7 s on 4 vCPUs (AMD EPYC).", "Together these used 6.9 vCPU-hours."]}}